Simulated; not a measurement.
{"formula": "Sr6YRh(BO3)6", "space_group": "R-3", "property": "refractive index and optical absorption", "method": {"name": "r²SCAN by independent particles, moved to HSE06's gap, without excitons, local fields, phonons or spin–orbit coupling", "program": "dft", "known_error": "In our tests on 54 crystals with direct gaps over 1.2 eV, it missed the refractive index measured below the gap by 3% on average, while Abbe numbers were about a quarter too high, and absorption near the edge was often only half the measured."}, "notes": ["If this gap lies between the filled and the empty d levels of Rh, excitations within that shell can absorb light far below it.", "The onsets share the error of HSE06's gap. In our tests on 13 compounds of Ru, Rh or Os without moments, to which it gave under 2.3 eV, HSE06's gap was always wider than the measured one, by 0.35 eV on average.", "The remaining notes are on the crystal's structure and ground state.", "In our tests on compounds of Rh, Ir, Pd, Pt or Au with oxygen or a halogen, the gap in r²SCAN was typically 30 to 50% narrower than HSE06's, which may itself be too wide."], "caution": "Some of these results are doubtful; see the notes after them.", "values": {"refractive_index_at_long_wavelengths": 1.77, "electronic_permittivity": 3.13, "refractive_index_at_589_nm": 1.79, "refractive_index_at_589_nm_by_polarisation": {"across c": 1.79, "along c": 1.81}, "birefringence_at_long_wavelengths": 0.019, "birefringence_at_589_nm": 0.021, "abbe_number": 46, "onset_of_direct_absorption_at_1_per_μm_eV": 4.53, "onset_above_band_gap_eV": 0.13, "onset_of_direct_absorption_at_10_per_μm_eV": 5.43, "direct_absorption_at_589_nm_per_μm": 0, "efficiency_of_an_ideal_solar_cell_0.5_μm_thick_by_direct_absorption_percent": 0.0}, "structure": {"cell": {"a": 12.231, "c": 9.116}, "sites": [["Sr", "18f", 0.0427, 0.4708, 0.3034], ["Y", "3a", 0, 0, 0], ["Rh", "3b", 0, 0, 0.5], ["B", "18f", 0.0562, 0.1928, 0.2408], ["O", "18f", 0.0071, 0.2631, 0.1873], ["O", "18f", 0.0322, 0.8726, 0.1534], ["O", "18f", 0.0419, 0.1631, 0.3895]], "relaxed_in": "r²SCAN", "starting_structure": "a calculated one from the Materials Cloud three-dimensional crystals database, as copied in the data set Massive Atomic Diversity"}, "ground_state": {"method": "r²SCAN", "program": "dft", "energy_above_hull_meV_per_atom": 0, "magnetic_order": "none"}, "notes_on_the_results": {"notes": ["Every transition is moved up by 1.60 eV, which makes the least direct gap 4.41 eV, as in HSE06. That is also its band gap, to within 0.02 eV.", "The transition across r²SCAN's least direct gap, at Γ, is forbidden or nearly so: its Kane energy 2|p|²/m is under 0.01 eV. The first transition at that point whose mean Kane energy is 1 eV or more lies 2.28 eV higher.", "Some polarisation reaches 1 per μm at 4.50 eV, but from 4.58 to 5.36 eV none does, and only at 5.37 eV do they all. By axis, it is first reached at 4.50 eV across c and 5.37 eV along c. In between, the strongest absorption falls back to 0.00 per μm, at 5.06 eV.", "Up to 11 eV, the mean ε₂, smoothed, has peaks of 2.6 at 5.6 eV and 1.8 at 6.7 eV.", "Spin–orbit coupling, which is left out, narrows the band gap by 0.07 eV, and may move the onsets by as much.", "A weaker band lies below the main absorption, and the onset at 1 per μm may be either's."]}, "run_times": {"this_property": ["HSE06 single point with band energies (32 atoms, 3×3×3 k-mesh, bands at 2 k-points): 26 s on 16 vCPUs (AMD EPYC).", "r²SCAN single point with independent-particle optics (32 atoms, 54 k-points, 128 empty bands): 14 min on 4 vCPUs (AMD EPYC).", "r²SCAN single point with independent-particle optics (32 atoms, 54 k-points, 1 k-point for the optics, 88 empty bands): 14 s on 16 vCPUs (AMD EPYC).", "Together these used 67 vCPU-minutes."]}}